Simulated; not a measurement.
{"formula": "Ba2Pd5Sn3", "space_group": "Ibam", "property": "relaxed structure and formation energy", "method": {"name": "r²SCAN", "program": "dft", "known_error": "On alloys and other crystals with few anions or none in our tests, it missed measured formation enthalpies by 0.05 eV per atom and volumes by 1.5% on average. Its competing phases and elements may have used any of our builds. Put on one zero, their energies agreed within 0.13 meV per atom in nine of ten, but about one magnetic run in fifty ended in another state."}, "notes": ["A learned potential took the relaxation's first steps, and DFT finished it. No distortion of lower symmetry was looked for, except any that an order of spins or orbitals brings, so the crystal may be unstable against one.", "The values with spin–orbit coupling rest on a further run, with no atom moved. All the others leave it out.", "The hull is built from a list of measured and predicted phases of these elements, in the same method. Most of those were relaxed by a learned potential and then loosely by DFT, which in a few left the potential's cell as it was.", "In our tests the cohesive energies of 22 transition metals missed by 0.4 eV per atom on average, and a compound carries its elements' errors in proportion.", "The states at the Fermi level are averaged over about 0.1 eV.", "A label such as Pd1 counts that element's sites, in the structure's order.", "The formation energy is relative to bcc Ba, fcc Pd (ferromagnetic in r²SCAN, unlike the real metal; the moments lower that metal by about 10 meV per Pd atom) and grey Sn.", "Our list of phases has no other structure of this formula, so none was compared.", "r²SCAN puts grey tin, the reference for Sn, about 0.1 eV per atom too far below white tin, the metal (against the real difference in Mehl et al., arXiv:2010.07168). So a metal's formation energy can be about 0.1 eV too high for each Sn atom, as our fit to measured intermetallics also finds, with a wide scatter. That changes its energy above the hull only where elemental Sn is a competing phase."], "structure": {"cell": {"a": 11.134, "b": 12.862, "c": 6.568}, "sites": [["Ba", "8j", 0.2345, 0.1305, 0], ["Pd", "4a", 0, 0, 0.25], ["Pd", "8g", 0, 0.2815, 0.25], ["Pd", "8j", 0.1615, 0.3945, 0], ["Sn", "4b", 0.5, 0, 0.25], ["Sn", "8j", 0.0978, 0.8603, 0]], "relaxed_in": "r²SCAN", "before_relaxation": {"source": "a calculated one from the Alexandria database", "space_group": "Ibam", "cell": {"a": 11.262, "b": 12.947, "c": 6.606}, "sites": [["Ba", "8j", 0.2329, 0.1315, 0], ["Pd", "4a", 0, 0, 0.25], ["Pd", "8g", 0, 0.2817, 0.25], ["Pd", "8j", 0.1616, 0.3949, 0], ["Sn", "4b", 0.5, 0, 0.25], ["Sn", "8j", 0.0989, 0.8605, 0]]}}, "values": {"formation_energy_eV_per_atom": -0.682, "energy_above_hull_meV_per_atom": 39, "cohesive_energy_eV_per_atom": 4.12, "band_gap_eV": 0.0, "states_at_fermi_level_per_eV_per_atom": 0.49, "unenhanced_sommerfeld_coefficient_mJ_per_K2_per_mol_of_atoms": 1.16, "density_g_per_cm3": 8.21, "volume_Å3_per_atom": 23.51, "magnetic_order": "none", "formation_energy_with_spin_orbit_eV_per_atom": -0.677, "band_gap_with_spin_orbit_eV": 0.0, "states_at_fermi_level_with_spin_orbit_per_eV_per_atom": 0.49, "dimensions_of_bonding": 3, "is_polar": false, "nearest_neighbours_Å": {"Pd–Sn": 2.67, "Ba–Pd": 3.25}, "neighbours": {"Ba": "10 Pd at 3.25 to 3.64 Å and 7 Sn at 3.50 to 3.79 Å", "Pd1": "4 Sn at 2.67 Å, 2 Pd at 3.28 Å and 4 Ba at 3.51 Å", "Pd2": "3 Sn (2 at 2.69 and 1 at 2.81 Å), 5 Pd (2 at 2.84, 2 at 3.28 and 1 at 3.62 Å) and 4 Ba (2 at 3.57 and 2 at 3.64 Å)", "Pd3": "3 Sn (1 at 2.72 and 2 at 2.79 Å), 2 Pd at 2.84 Å and 4 Ba (1 at 3.25, 1 at 3.49 and 2 at 3.50 Å)", "Sn1": "6 Pd (4 at 2.79 and 2 at 2.81 Å), 2 Sn at 3.28 Å and 4 Ba at 3.78 Å", "Sn2": "5 Pd (2 at 2.67, 2 at 2.69 and 1 at 2.72 Å) and 5 Ba at 3.50 to 3.79 Å"}, "lowest_mixture_of_other_formulas": [{"formula": "BaPd2Sn", "space_group": "Pmmn", "share_of_atoms": 0.4, "formation_energy_eV_per_atom": -0.755, "structure_is_from": "Alexandria"}, {"formula": "BaPd4Sn2", "space_group": "I4/mcm", "share_of_atoms": 0.35, "formation_energy_eV_per_atom": -0.66, "structure_is_from": "Alexandria"}, {"formula": "BaPd2Sn2", "space_group": "P2_1/m", "share_of_atoms": 0.25, "formation_energy_eV_per_atom": -0.752, "structure_is_from": "OQMD"}], "energy_above_that_mixture_meV_per_atom": 39}, "notes_on_the_results": {"notes": ["The relaxed crystal is itself among the listed phases, one from Alexandria.", "No lower state came from starting with parallel spins."]}, "run_times": {"relaxation_and_ground_state": ["The learned potential PET-MAD, first guess at the structure, which DFT may not use (20 atoms): 17 s on 4 vCPUs (AMD EPYC).", "r²SCAN single point, 2 runs (20 atoms): 23 s (24 k-points, spin-polarised) and 27 s (80 k-points, light settings) on 4 vCPUs (AMD EPYC).", "r²SCAN single point, 3 runs (20 atoms): from 11 s (80 k-points, spin-polarised, light settings) to 23 s (256 k-points) on 16 vCPUs, summing to 46 s.", "r²SCAN relaxation (20 atoms, 96 k-points, 6 steps): 15 s on 16 vCPUs (AMD EPYC).", "r²SCAN single point with band energies (20 atoms, 96 k-points, bands at 108 k-points): 30 s on 16 vCPUs (AMD EPYC).", "r²SCAN single point with density of states (20 atoms, 45 k-points, 360-point k-mesh for the density of states): 45 s on 4 vCPUs (Intel Xeon 6975P-C).", "r²SCAN+SOC single point with density of states (20 atoms, 45 k-points, 360-point k-mesh for the density of states): 58 s on 16 vCPUs (AMD EPYC).", "Together these used 47 vCPU-minutes."]}}